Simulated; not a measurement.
{"formula": "Hg2ZnO3", "space_group": "Cmc2_1", "property": "band gap", "method": {"name": "HSE06, without phonons or spin–orbit coupling, but for the values that name the coupling", "program": "dft", "known_error": "In our tests on 31 oxides and halides of Zn, Cd, Ga, In, Ge, Sn or Sb, HSE06's gap was nearly always narrower than the measured one, by 0.55 eV on average."}, "notes": ["The change that spin–orbit coupling makes to the gap is from HSE06 made self-consistent with it."], "caution": "Some of these results are doubtful; see the notes after them.", "values": {"band_gap_eV": 0.05, "gap_type": "direct", "valence_top_at": "Γ", "conduction_bottom_at": "Γ", "least_direct_gap_eV": 0.05, "band_gap_with_spin_orbit_eV": 0.0}, "structure": {"cell": {"a": 10.633, "b": 6.261, "c": 5.542}, "sites": [["Hg", "8b", 0.161, 0.1674, 0], ["Zn", "4a", 0, 0.3431, 0.484], ["O", "4a", 0, 0.3736, 0.1298], ["O", "8b", 0.1503, 0.1827, 0.5757]], "relaxed_in": "r²SCAN", "starting_structure": "a calculated one from the Alexandria database"}, "ground_state": {"method": "r²SCAN", "program": "dft", "energy_above_hull_meV_per_atom": 115, "band_gap_eV": 0.0, "band_gap_with_spin_orbit_eV": 0.0, "magnetic_order": "none"}, "notes_on_the_results": {"notes": ["With the coupling, any gap is under 0.05 eV.", "The remaining notes are on the crystal's structure and ground state.", "The ground state's bands, in r²SCAN, touch or overlap only slightly, and that functional can close a real gap."]}, "run_times": {"this_property": ["HSE06 single point with band energies, 7 runs (12 atoms): from 50 s (64 k-points, bands at 4 k-points) to 2.0 min (105 k-points, bands at 5 k-points) on 16 vCPUs, summing to 9.4 min.", "HSE06+SOC single point with band energies, 2 runs (12 atoms, 64 k-points): 3.9 min (bands at 4 k-points) and 5.2 min (bands at 2 k-points) on 32 vCPUs (AMD EPYC).", "Together these used 7.4 vCPU-hours."]}}